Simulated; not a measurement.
{"formula": "Y", "space_group": "P6_3/mmc", "property": "relaxed structure and ground state", "method": {"name": "PBEsol", "program": "dft", "in_general": "The crystal is relaxed with density functional theory in a plane-wave PAW code, using PBEsol, a GGA functional, with spin. DFT starts from a learned potential's guess (PET-MAD or PET-OMat) where that lies near the starting structure, and from the starting structure too where the guess goes far. A few collinear magnetic orders are tried wherever a moment survives, and the relaxation keeps the starting symmetry unless such an order lowers it. All this is at 0 K, for perfectly ordered crystals, without zero-point energy, spin–orbit coupling, a Hubbard U or long-range dispersion forces."}, "structure": {"cell": {"a": 3.599, "c": 5.584}, "sites": [["Y", "2c", "1/3", "2/3", 0.25]], "relaxed_in": "PBEsol", "starting_structure": "a measured one from the Crystallography Open Database", "before_relaxation": {"space_group": "P6_3/mmc", "cell": {"a": 3.651, "c": 5.747}, "sites": [["Y", "2c", "1/3", "2/3", 0.25]]}}, "values": {"volume_Å3_per_atom": 31.33, "density_g_per_cm3": 4.71, "formation_energy_eV_per_atom": 0.0, "band_gap_eV": 0.0, "magnetic_order": "none"}, "measured": ["Measured at an unlisted temperature: a = 3.647 Å and c = 5.731 Å (Spedding et al., Acta Crystallographica, 1956; COD 9010984). The relaxed volume is 5.1% smaller.", "The calculation began from the structure of COD 1539818 (Journal of Nuclear Materials 2, 209, 1960)."], "notes_on_the_results": {"notes": ["Relaxed Y: space group P6_3/mmc, 2 atoms in the primitive cell, 31.33 Å³ per atom, 4.71 g/cm³", "Neighbours: Y has 12 Y (6 at 3.48 and 6 at 3.60 Å) [anticuboctahedron].", "Formation energy: 0.000 eV per atom, from hcp Y (space group P6_3/mmc).", "Magnetism: no moments. No lower state came from starting with parallel or opposed spins.", "Band gap (PBEsol): none, so it is a metal. The density of states at the Fermi level, averaged over about 0.1 eV, is 1.88 per eV per atom."]}, "run_times": {"this_calculation": ["PBEsol single point, 6 runs: from 1 s (2 atoms, 1,152 k-points, light settings) to 27 s (4 atoms, 576 k-points, spin-polarised, light settings) on 4 vCPUs, summing to 53 s.", "PBEsol relaxation, 2 runs (2 atoms): 6 s (1,764 k-points, 4 steps) and 12 s (4,332 k-points, 3 steps) on 4 vCPUs.", "PBEsol single point with band energies (2 atoms, 847 k-points, bands at 259 k-points): 5 s on 4 vCPUs (Intel Xeon).", "Together these used 5.1 vCPU-minutes."]}}